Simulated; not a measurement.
{"formula": "TiPd6Zn5", "space_group": "P2/m", "property": "plasma frequency and Fermi velocity", "method": {"name": "r²SCAN", "program": "The DFT code and BoltzTraP2 26.3.1", "known_error": "In our tests on 28 metals, its plasma frequencies missed the measured ones by 13% in the median and were mostly too high, most of all in the magnets Fe and FeSn, at 1.7 and 2.6 times the measured."}, "notes": ["BoltzTraP2 interpolated the bands from 2559 irreducible k-points. The sums over the Fermi surface are at 300 K, without spin–orbit coupling. The plasma frequency is Drude's, unscreened. All electrons are taken to have one mean free path λ, which isn't calculated. Correlations that make electrons heavier are left out."], "values": {"plasma_frequency_eV": 3.62, "rms_fermi_velocity_1e5_m_per_s": 4.67, "resistivity_times_mean_free_path_1e-16_ohm_m2": 19.6, "lowest_plasma_frequency_eV": 2.79, "highest_plasma_frequency_eV": 4.64, "resistivity_times_mean_free_path_along_best_axis_1e-16_ohm_m2": 12.9, "resistivity_times_mean_free_path_along_worst_axis_1e-16_ohm_m2": 30.0}, "structure": {"cell": {"a": 4.492, "b": 5.727, "c": 6.687, "beta": 98.49}, "sites": [["Ti", "1a", 0, 0, 0], ["Pd", "2j", 0.5, 0.2512, 0], ["Pd", "4o", 0.1583, 0.2514, 0.3322], ["Zn", "1b", 0, 0.5, 0], ["Zn", "2m", 0.3432, 0, 0.6648], ["Zn", "2n", 0.3417, 0.5, 0.6687]], "relaxed_in": "r²SCAN", "starting_structure": "a calculated one from the Alexandria database"}, "ground_state": {"method": "r²SCAN", "program": "dft", "energy_above_hull_meV_per_atom": 15, "magnetic_order": "none"}, "notes_on_the_results": {"notes": ["The plasma frequency is 4.64 eV at 18° from the normal to the bc plane, 3.17 at 18° from c and 2.79 along b, with a root mean square of 3.62. On their own k-mesh, these sums have 0.33 states per eV and atom at the Fermi level.", "The resistivity times λ is 12.9 × 10⁻¹⁶ Ω m² at 24° from the normal to the bc plane, 24.0 at 7° from [10−1] and 30.0 along b, with a harmonic mean of 19.6."]}, "run_times": {"this_property": ["r²SCAN single point with band energies, 9 runs (12 atoms, 270 k-points): from 14 s (bands at 138 k-points) to 34 s (bands at 923 k-points) on 16 vCPUs (AMD EPYC), summing to 3.7 min.", "BoltzTraP2, band interpolation and Boltzmann transport, 4 runs (12 atoms, 6 bands): from 5 s (138 irreducible k-points) to 40 s (2,559 irreducible k-points) on 4 vCPUs (AMD EPYC), summing to 57 s.", "Together these used 63 vCPU-minutes."]}}